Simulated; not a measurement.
{"formula": "SrHI3O9", "space_group": "P2_1/c", "property": "an insulator's quasiparticle gap, as photoemission measures it", "method": {"name": "G₀W₀, starting from the crystal as relaxed in r²SCAN", "program": "dft", "settings": {"start": "HSE06"}, "as_run": ["G₀W₀ from HSE06, by the DFT code, on the structure that r²SCAN relaxed in the DFT code, with the screening's full dependence on frequency and without spin–orbit coupling or phonons."], "by_quantity": ["band gap, least direct gap: G₀W₀ from HSE06"], "in_general": "One step of many-body perturbation theory corrects a starting functional's band edges for screened exchange and correlation. Excitons, phonons and spin–orbit coupling, which usually lower absorption edges, are left out. Started from r²SCAN it averaged 0.1 eV above 24 simple solids' measured gaps, and started from HSE06 0.3, scattering by 0.2. From r²SCAN, shallow filled d levels left gaps too narrow, by 1.4 eV in CuCl and 0.5 in ZnO, probably partly because our basis is incomplete. The DFT code calculates the quasiparticle levels. Our own scripts extrapolate them in plane waves and k-points, interpolate the corrections onto the crystal's denser bands, and for heavy atoms may estimate spin–orbit coupling from its effect in r²SCAN."}, "notes": ["G₀W₀ from HSE06, by the DFT code, on the structure that r²SCAN relaxed in the DFT code, with the screening's full dependence on frequency and without spin–orbit coupling or phonons."], "values": {"band_gap_by_G₀W₀_from_HSE06_in_eV": 5.76, "least_direct_gap_by_G₀W₀_from_HSE06_in_eV": 5.76, "excess_of_the_least_direct_gap_over_the_band_gap_by_G₀W₀_from_HSE06_in_eV": 0}, "structure": {"cell": {"a": 7.085, "b": 16.1, "c": 7.385, "beta": 93.13}, "sites": [["Sr", "4e", 0.2401, 0.0437, 0.376], ["H", "4e", 0.0545, 0.63, 0.8138], ["I", "4e", 0.1515, 0.2307, 0.0324], ["I", "4e", 0.2667, 0.5256, 0.3772], ["I", "4e", 0.3814, 0.6859, 0.8641], ["O", "4e", 0.1147, 0.5144, 0.1736], ["O", "4e", 0.1401, 0.1849, 0.259], ["O", "4e", 0.1528, 0.1628, 0.6152], ["O", "4e", 0.1764, 0.0547, 0.0191], ["O", "4e", 0.1785, 0.6114, 0.769], ["O", "4e", 0.2198, 0.7455, 0.4695], ["O", "4e", 0.4094, 0.2213, 0.0129], ["O", "4e", 0.4459, 0.615, 0.0454], ["O", "4e", 0.478, 0.0245, 0.8011]], "relaxed_in": "r²SCAN", "starting_structure": "a calculated one from the Open Quantum Materials Database"}, "notes_on_the_results": {"notes": ["Band gap by G₀W₀: 5.76 eV, direct, at the zone-boundary point k = (0.5, 0, 0). Other k-points, in another valley or along a flat band, lie so near an edge in energy that whether the gap is direct is too close to tell. Taken at face value, the valence band is 0.03 eV lower at a point near k = (0.33, 0.5, 0.17) than at the zone-boundary point k = (0.5, 0, 0). Here k is in the reciprocal axes of the conventional cell.", "In HSE06, G₀W₀'s two edge states lie 4.59 eV apart. With bare exact exchange in place of HSE06's exchange and correlation they would lie 11.9 eV apart, so screening takes back 6.1 eV. The quasiparticles' weights Z are 0.80 at the top and 0.84 at the bottom.", "Convergence: 8 k-points, with the screening and the empty bands cut off at 100 eV, give an unconverged 5.55 eV. Extrapolating the mesh, from 4 and 8 points, changes that by −0.04 eV. Extrapolating the basis, by runs with harder PAW files and cutoffs of up to 260 eV on a coarser mesh, from r²SCAN, and by a remainder that is fitted to higher cutoffs in small cells, changes it by +0.24 eV. The numerical error is about ±0.08 eV, mostly from the basis.", "Spin–orbit coupling narrows r²SCAN's gap by 0.05 eV."], "on_the_method": {"caveats": ["The numerical error is about ±0.08 eV, mostly from the basis."], "uncertainty_of_the_calculation": {"band gap": "0.08 eV"}}}, "run_times": {"this_calculation": ["G₀W₀@HSE06 quasiparticle energies with their ground state, 2 runs (56 atoms, 2,142 bands, 100 eV screening cutoff): 2.0 min (4 k-points) and 2.3 min (8 k-points) on 60 vCPUs (AMD EPYC).", "G₀W₀@r²SCAN quasiparticle energies with their ground state, 2 runs (56 atoms, 2 k-points): 35 s (2,142 bands, 100 eV screening cutoff) and 1.9 min (2,287 bands, 105 eV screening cutoff) on 16 vCPUs.", "G₀W₀@r²SCAN quasiparticle energies with their ground state, 2 runs (56 atoms, 2 k-points): 3.2 min (4,280 bands, 165 eV screening cutoff) and 14 min (8,239 bands, 260 eV screening cutoff) on 60 vCPUs (AMD EPYC).", "r²SCAN single point with band energies (56 atoms, 12 k-points, bands at 3 k-points): 15 s on 16 vCPUs (Intel Xeon).", "r²SCAN+SOC single point with band energies (56 atoms, 12 k-points, with a search for the band edges over many further k-points): 2.8 min on 16 vCPUs (Intel Xeon).", "Together these used 23 vCPU-hours."]}}